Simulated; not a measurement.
{"formula": "Ba2SiTe4", "space_group": "P2_1/m", "property": "Seebeck coefficient against doping and temperature", "of": {"carriers": "electrons"}, "method": {"name": "Boltzmann equation at a constant relaxation time, on HSE06's bands with spin–orbit coupling, as our own script fitted them to its levels and r²SCAN's", "program": "The DFT code and BoltzTraP2 26.3.1", "known_error": "In our only tests with gaps over 1 eV in r²SCAN, on three oxides and TiCoSb, whose gaps reach 2.2 eV, it fell short of all 14 measured coefficients, typically by a third."}, "notes": ["BoltzTraP2 interpolated the bands from 267 k-points that symmetry leaves distinct, and misses further points near the edges by about 1 meV.", "Each mass is that of one parabolic band with as many electrons and the same conductivity or Seebeck coefficient.", "The values without an axis are for grains of all orientations side by side. In so low a symmetry the axes are the conductivity's principal ones, which are found anew at each doping and temperature.", "While one sign of carrier conducts, the coefficient depends on how the relaxation time changes with energy, and not on its length. The second set of values has scattering in proportion to the density of states, which in doped crystals missed measurements by more, nearly always falling short, and sometimes had the wrong sign.", "The highest power factor is sought among the dopings of 10¹⁷ to 10²¹ per cm³ that give the coefficient the carriers' own sign, and leave the Fermi level within 0.5 eV of the gap.", "Doping only moves the Fermi level in the static crystal's bands, which is crude at 10²¹ per cm³. Phonon drag and polarons are left out, and whether the crystal can be so doped or so heated isn't calculated.", "The remaining notes are on the crystal's structure and ground state.", "The gap in r²SCAN+rVV10 is typically 20 to 30% too narrow, by our tests.", "With spin–orbit coupling a gap in r²SCAN+rVV10 is usually too narrow, so it needn't be nearer the real one than the gap without."], "caution": "Some of these results are doubtful; see the notes after them.", "values": {"net_doping_per_cm3": [1e+18, 1e+19, 1e+20, 1e+21], "seebeck_coefficient_microvolt_per_K": {"300 K": [-506, -313, -138, -22], "600 K": [-592, -395, -202, -52], "900 K": [-639, -441, -246, -82]}, "seebeck_coefficient_with_scattering_by_density_of_states_microvolt_per_K": {"300 K": [-409, -222, -97, 6], "600 K": [-530, -335, -156, -6], "900 K": [-584, -387, -196, -27]}, "seebeck_coefficient_by_axis_microvolt_per_K": {"best conducting": {"300 K": [-514, -320, -141, -26], "600 K": [-597, -399, -206, -55], "900 K": [-642, -444, -248, -80]}, "second": {"300 K": [-511, -318, -140, -12], "600 K": [-592, -394, -200, -39], "900 K": [-633, -435, -239, -70]}, "third": {"300 K": [-434, -242, -88, -50], "600 K": [-550, -355, -180, -117], "900 K": [-646, -450, -269, -159]}}, "conductivity_over_relaxation_time_1e18_per_ohm_m_s": {"300 K": [0.039, 0.39, 3.7, 22], "600 K": [0.034, 0.34, 3.2, 21], "900 K": [0.029, 0.29, 2.8, 19]}, "conductivity_over_relaxation_time_by_axis_1e18_per_ohm_m_s": {"best conducting": {"300 K": [0.062, 0.62, 6.0, 39], "600 K": [0.056, 0.56, 5.4, 37], "900 K": [0.049, 0.49, 4.7, 34]}, "second": {"300 K": [0.046, 0.46, 4.4, 24], "600 K": [0.04, 0.4, 3.9, 23], "900 K": [0.034, 0.34, 3.3, 21]}, "third": {"300 K": [0.01, 0.095, 0.54, 2.8], "600 K": [0.0054, 0.053, 0.43, 3.2], "900 K": [0.0043, 0.042, 0.39, 3.6]}}, "undoped_seebeck_coefficient_microvolt_per_K": {"900 K": 154}, "undoped_seebeck_coefficient_with_scattering_by_density_of_states_microvolt_per_K": {"900 K": 383}, "undoped_seebeck_coefficient_by_axis_microvolt_per_K": {"best conducting": {"900 K": 337}, "second": {"900 K": -640}, "third": {"900 K": 567}}, "undoped_conductivity_over_relaxation_time_1e18_per_ohm_m_s": {"900 K": 0.00029}, "undoped_conductivity_over_relaxation_time_by_axis_1e18_per_ohm_m_s": {"best conducting": {"900 K": 0.0006}, "second": {"900 K": 0.00018}, "third": {"900 K": 8.1e-05}}, "undoped_carriers_of_each_sign_per_cm3": {"900 K": 4200000000000000.0}, "fermi_level_above_the_conduction_band_bottom_eV": {"300 K": [-0.08, -0.01, 0.07, 0.29], "600 K": [-0.22, -0.1, 0.03, 0.28], "900 K": [-0.39, -0.21, -0.02, 0.26]}, "conductivity_mass_in_electron_masses": {"300 K": [0.71, 0.72, 0.77, 1.3], "600 K": [0.83, 0.84, 0.88, 1.4], "900 K": [0.97, 0.97, 1.0, 1.5]}, "seebeck_mass_in_electron_masses": {"300 K": [1.1, 1.1, 1.2, 0.74], "600 K": [1.1, 1.1, 1.1, 0.88], "900 K": [1.0, 1.0, 1.0, 0.95]}, "highest_power_factor_over_relaxation_time_1e10_W_per_m_K2_s": {"300 K": 7.1, "600 K": 14, "900 K": 19}, "doping_at_that_power_factor_per_cm3": {"300 K": 8e+19, "600 K": 2e+20, "900 K": 2e+20}, "seebeck_coefficient_at_that_power_factor_microvolt_per_K": {"300 K": -152, "600 K": -168, "900 K": -174}, "gap_of_these_bands_eV": 1.6}, "structure": {"cell": {"a": 7.491, "b": 7.601, "c": 9.634, "beta": 108.84}, "sites": [["Ba", "2e", 0.2176, 0.25, 0.0497], ["Ba", "2e", 0.2785, 0.25, 0.575], ["Si", "2e", 0.7911, 0.25, 0.2077], ["Te", "2e", 0.5924, 0.25, 0.3738], ["Te", "2e", 0.6257, 0.25, 0.9354], ["Te", "4f", 0.0093, 0.5076, 0.2702]], "relaxed_in": "r²SCAN+rVV10", "starting_structure": "a calculated one from the Materials Project"}, "ground_state": {"method": "r²SCAN+rVV10", "program": "dft", "energy_above_hull_meV_per_atom": 3, "magnetic_order": "none"}, "notes_on_the_results": {"notes": ["The bands are r²SCAN's, corrected by a fit to HSE06's own levels at 36 k-points. Near the edges the fit misses a point that is left out of it by about 2 meV, on average.", "The bands have a gap of 1.60 eV, against a gap of 1.30 eV in r²SCAN with spin–orbit coupling.", "Within 0.3 eV of their bottom, the conduction bands have minima at the zone-boundary point k = (0.5, 0, 0) (one valley). Here k is in the reciprocal axes of the conventional cell. Valleys with a barrier of under 15 meV between them count as one.", "The undoped values hang on the gap, and the coefficient above all on the assumption that electrons and holes have the same relaxation time. At 900 K they hold only for a perfect crystal, since a real one's defects can outnumber so few carriers. At 900 K the coefficient can be tens of μV/K off, since the sums count no state over 18 kT from the Fermi level. At 300 and 600 K the gap is too wide for the sums to give them.", "The remaining notes are on the crystal's structure and ground state.", "Learned potentials relaxed some other structures of this formula and put them higher, and DFT didn't calculate them, so one may still be lower."]}, "run_times": {"this_property": ["r²SCAN single point, 2 runs (14 atoms): 10 s (3×3×3 k-mesh) and 87 s (72 k-points) on 4 vCPUs.", "r²SCAN single point with band energies, 2 runs (14 atoms, 3×3×3 k-mesh): 12 s (bands at 10 k-points) and 41 s (bands at 55 k-points) on 4 vCPUs.", "r²SCAN+SOC single point with band energies, 8 runs (14 atoms, 3×3×3 k-mesh): from 14 s (bands at 6 k-points) to 69 s (bands at 75 k-points) on 16 vCPUs (AMD EPYC), summing to 5.6 min.", "Gaussian-process model of a hybrid's correction to the bands, 3 runs: 1 to 2 s each on 4 vCPUs (AMD EPYC), summing to 5 s.", "HSE06+SOC single point with band energies, 4 runs (14 atoms, 12 k-points, light settings): from 72 s (bands at 6 k-points) to 1.8 min (bands at 9 k-points) on 32 vCPUs (AMD EPYC), summing to 6.0 min.", "BoltzTraP2, band interpolation and Boltzmann transport (14 atoms, 11 bands, 267 irreducible k-points): 7 s on 4 vCPUs (AMD EPYC).", "BoltzTraP2, band interpolation and search for valleys (14 atoms, 11 bands, 267 irreducible k-points): 5 s on 4 vCPUs (AMD EPYC).", "Together these used 4.9 vCPU-hours."]}}